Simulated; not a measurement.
{"formula": "BaSrSb2", "space_group": "P-62m", "property": "effective masses", "method": {"name": "r²SCAN+rVV10 without spin–orbit coupling or phonons, as the bare bands' conductivity masses, averaged over each edge's carriers at 300 K", "program": "The DFT code and BoltzTraP2 26.3.1", "known_error": "In our tests against HSE06 with spin–orbit coupling, r²SCAN's mean masses were 8% off for the electrons of 12 semiconductors and 13% off for the holes of nine, which were mostly too light."}, "notes": ["A carrier's mass is the harmonic mean over directions.", "The distance to the next band is the least at one k-point, among the states within 0.1 eV of the edge.", "Spin–orbit coupling on its heavy atoms can change the masses markedly.", "Spin–orbit coupling splits a degenerate valence top, and can make the holes' density-of-states mass lighter.", "The remaining notes are on the crystal's structure and ground state.", "With spin–orbit coupling a gap in r²SCAN+rVV10 is usually too narrow, so it needn't be nearer the real one than the gap without."], "caution": "The crystal's structure or ground state is in some doubt; see the notes after the results.", "structure": {"cell": {"a": 9.018, "c": 6.819}, "sites": [["Ba", "3f", 0.3526, 0, 0], ["Sr", "3g", 0.6843, 0, 0.5], ["Sb", "2e", 0, 0, 0.2154], ["Sb", "4h", "1/3", "2/3", 0.2887]], "relaxed_in": "r²SCAN+rVV10", "starting_structure": "a calculated one from the Open Quantum Materials Database"}, "values": {"electron_mass_mₑ": 0.25, "electron_masses_by_direction_mₑ": {"in the ab plane": 6.6, "along c": 0.084}, "electron_density_of_states_mass_mₑ": 1.5, "effective_density_of_conduction_states_at_300_K_per_cm3": 4.7e+19, "conduction_bottom_at": "A", "distance_to_the_next_conduction_band_eV": 0.0, "hole_mass_mₑ": 0.61, "hole_masses_by_direction_mₑ": {"in the ab plane": 0.77, "along c": 0.43}, "hole_density_of_states_mass_mₑ": 0.95, "effective_density_of_valence_states_at_300_K_per_cm3": 2.3e+19, "valence_top_at": "Γ", "distance_to_the_next_valence_band_eV": 0.0}, "ground_state": {"method": "r²SCAN+rVV10", "program": "dft", "energy_above_hull_meV_per_atom": 14, "magnetic_order": "none"}, "notes_on_the_results": {"notes": ["Two bands meet at the valence top, to within 5 meV.", "The remaining notes are on the crystal's structure and ground state.", "In r²SCAN+rVV10, a gap as narrow as this crystal's is often half the real one, or less."]}, "run_times": {"this_property": ["r²SCAN+rVV10 single point with band energies, 6 runs (12 atoms, 80 k-points): from 12 s (bands at 20 k-points) to 48 s (bands at 320 k-points) on 16 vCPUs (AMD EPYC), summing to 3.2 min.", "BoltzTraP2, band interpolation and Boltzmann transport (12 atoms, 5 bands, 519 irreducible k-points): 8 s on 4 vCPUs (AMD EPYC).", "Together these used 52 vCPU-minutes."]}}